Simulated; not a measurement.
{"formula": "Y2HfO5", "space_group": "Pnma", "property": "refractive index and optical absorption", "method": {"name": "r²SCAN by independent particles, moved to HSE06's gap, without excitons, local fields, phonons or spin–orbit coupling", "program": "dft", "known_error": "In our tests on 54 crystals with direct gaps over 1.2 eV, it missed the refractive index measured below the gap by 3% on average, while Abbe numbers were about a quarter too high, and absorption near the edge was often only half the measured."}, "notes": ["The remaining notes are on the crystal's structure and ground state.", "The gap in r²SCAN is typically 20 to 30% too narrow, by our tests."], "caution": "The crystal's structure or ground state is in some doubt; see the notes after the results.", "structure": {"cell": {"a": 7.484, "b": 3.73, "c": 15.696}, "sites": [["Y", "4c", 0.0967, 0.25, 0.0887], ["Y", "4c", 0.1374, 0.25, 0.7406], ["Hf", "4c", 0.1266, 0.25, 0.4285], ["O", "4c", 0.3033, 0.25, 0.3309], ["O", "4c", 0.3591, 0.25, 0.5041], ["O", "4c", 0.4077, 0.25, 0.1545], ["O", "4c", 0.3986, 0.25, 0.6795], ["O", "4c", 0.4051, 0.25, 0.9688]], "relaxed_in": "r²SCAN", "starting_structure": "a calculated one from the Materials Project"}, "values": {"refractive_index_at_long_wavelengths": 1.95, "electronic_permittivity": 3.79, "refractive_index_at_589_nm": 1.98, "refractive_index_at_589_nm_by_polarisation": {"along a": 1.97, "along b": 2.0, "along c": 1.96}, "birefringence_at_long_wavelengths": 0.033, "birefringence_at_589_nm": 0.034, "abbe_number": 45, "onset_of_direct_absorption_at_1_per_μm_eV": 5.5, "onset_above_band_gap_eV": 0.21, "onset_of_direct_absorption_at_10_per_μm_eV": 6.08, "direct_absorption_at_589_nm_per_μm": 0, "efficiency_of_an_ideal_solar_cell_0.5_μm_thick_by_direct_absorption_percent": 0.0}, "ground_state": {"method": "r²SCAN", "program": "dft", "energy_above_hull_meV_per_atom": 33, "magnetic_order": "none"}, "notes_on_the_results": {"notes": ["Every transition is moved up by 1.00 eV, which makes the least direct gap 5.29 eV, as in HSE06. That is also its band gap.", "The transition across r²SCAN's least direct gap, at Γ, is weak: its Kane energy 2|p|²/m is 0.08 eV, as a mean over polarisations (0.24 along a, 0.00 along b and 0.00 along c). The first transition at that point whose mean Kane energy is 1 eV or more lies 0.71 eV higher.", "Some polarisation reaches 1 per μm at 5.46 eV, and at 5.83 eV all of them do, a spread of 0.37 eV. By axis, it is first reached at 5.48 eV along a, 5.83 eV along b and 5.46 eV along c.", "Up to 12 eV, the mean ε₂, smoothed, has peaks of 5.6 at 9.5 eV and 6.4 at 10.5 eV.", "The onsets share the error of HSE06's gap. In our tests on crystals other than halides to which it gave 4 to 6 eV, HSE06 missed 14 measured band gaps by 0.4 eV on average, nearly always too narrow, and 28 edges of absorption by as much, either way.", "The remaining notes are on the crystal's structure and ground state.", "Learned potentials relaxed some other structures of this formula and put them higher, and DFT didn't calculate them, so one may still be lower."]}, "run_times": {"this_property": ["HSE06 single point with band energies (32 atoms, 18 k-points, bands at 6 k-points): 42 s on 16 vCPUs (AMD EPYC).", "r²SCAN single point with independent-particle optics, 2 runs (32 atoms, 36 k-points): 56 s (1 k-point for the optics, 115 empty bands) and 16 min (155 empty bands) on 4 vCPUs (AMD EPYC).", "Together these used 77 vCPU-minutes."]}}